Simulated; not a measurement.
{"formula": "BaAl2Ge2", "space_group": "I4/mmm", "property": "plasma frequency and Fermi velocity", "method": {"name": "r²SCAN", "program": "The DFT code and BoltzTraP2 26.3.1", "known_error": "In our tests on 28 metals, its plasma frequencies missed the measured ones by 13% in the median and were mostly too high, most of all in the magnets Fe and FeSn, at 1.7 and 2.6 times the measured."}, "notes": ["BoltzTraP2 interpolated the bands from 1221 irreducible k-points. The sums over the Fermi surface are at 300 K, without spin–orbit coupling. The plasma frequency is Drude's, unscreened. All electrons are taken to have one mean free path λ, which isn't calculated. Correlations that make electrons heavier are left out.", "The remaining notes are on the crystal's structure and ground state.", "A crystal with this formula and space group has been made, but this one began from another, predicted structure, and needn't have the same arrangement of atoms."], "structure": {"cell": {"a": 4.768, "c": 10.244}, "sites": [["Ba", "2a", 0, 0, 0], ["Al", "4e", 0, 0, 0.3682], ["Ge", "4d", 0, 0.5, 0.25]], "relaxed_in": "r²SCAN", "starting_structure": "a calculated one from the Alexandria database"}, "values": {"plasma_frequency_eV": 6.25, "rms_fermi_velocity_1e5_m_per_s": 12.1, "resistivity_times_mean_free_path_1e-16_ohm_m2": 16.3, "lowest_plasma_frequency_eV": 1.8, "highest_plasma_frequency_eV": 7.54, "resistivity_times_mean_free_path_along_best_axis_1e-16_ohm_m2": 11.4, "resistivity_times_mean_free_path_along_worst_axis_1e-16_ohm_m2": 116}, "ground_state": {"method": "r²SCAN", "program": "dft", "energy_above_hull_meV_per_atom": 106, "magnetic_order": "none"}, "notes_on_the_results": {"notes": ["The plasma frequency is 7.54 eV in the ab plane and 1.80 along c, with a root mean square of 6.25. On their own k-mesh, these sums have 0.24 states per eV and atom at the Fermi level.", "The resistivity times λ is 11.4 × 10⁻¹⁶ Ω m² in the ab plane and 116 along c, with a harmonic mean of 16.3.", "The remaining notes are on the crystal's structure and ground state.", "The crystal lies 106 meV per atom above another structure of this formula, a measured one (COD 1532737) in space group Pnma."]}, "run_times": {"this_property": ["r²SCAN single point with band energies, 5 runs (5 atoms, 400 k-points): from 13 s (bands at 66 k-points) to 39 s (bands at 320 k-points) on 4 vCPUs, summing to 2.1 min.", "r²SCAN single point with band energies, 2 runs (5 atoms, 400 k-points): 4 s (bands at 399 k-points) and 8 s (bands at 1,221 k-points) on 16 vCPUs (AMD EPYC).", "BoltzTraP2, band interpolation and Boltzmann transport, 4 runs (5 atoms, 5 bands): from 9 s (399 irreducible k-points) to 15 s (1,221 irreducible k-points) on 4 vCPUs (AMD EPYC), summing to 50 s.", "Together these used 15 vCPU-minutes."]}}